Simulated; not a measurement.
{"formula": "NiO2", "space_group": "P-3m1", "property": "point defect", "of": {"defect": "C on O's site"}, "method": {"name": "r²SCAN+rVV10 supercell at one k-point, searched from several starting structures in PBEsol, corrected for its size, and set against HSE06's band edges", "program": "VASP 6.6.1, with our DFT code for the band edges and the permittivity, and pydefect 0.10.1 for the correction", "known_error": "Twenty-four acceptors' levels were 0.26 eV from measured ones on average, and mostly too deep; formation energies were 0.5 eV off for Schottky and Frenkel pairs, nearly all in halides, and a like calculation of neutral oxygen vacancies was 0.8 eV off."}, "notes": ["Charges from 0 to −2 were calculated, in a supercell of 72 atoms whose images lie 9.6 Å apart. There, at one mean-value k-point, away from Γ, VASP relaxed eight defect structures with PBEsol, and then, with r²SCAN+rVV10, the best at each charge that the defect held. A relaxation stops, often at its first step in the second functional, once it is predicted to gain under 4 meV more in the first or 8 meV in the second, and that gain is counted. One that runs out of steps may have up to 50 meV left. The size correction (after Kumagai and Oba) uses a static permittivity of 4.5 to 17.9 by axis.", "The remaining notes are on the crystal's structure and ground state.", "The gap in r²SCAN+rVV10 is typically 20 to 30% too narrow, by our tests."], "caution": "Some of these results are doubtful; see the notes after them.", "values": {"host_band_gap_eV": 2.48, "stable_charges": [0, -1], "further_charges_may_be_stable": true, "transition_levels": [{"charges": "0/-1", "above_valence_band_eV": 1.8, "below_conduction_band_eV": 0.68}], "formation_energy_with_fermi_level_at_valence_band_top_eV": {"0": 9.76, "-1": 11.56, "-2": 14.79}, "formation_energy_with_fermi_level_in_mid_gap_eV": 9.76, "growth_for_these_energies": {"chemical_potentials_from_elements_at_0_K_eV": {"C": -4.47, "O": 0.0}, "in_equilibrium_with": ["the phases into which the crystal would decompose, in its place", "solid Ni₂O₃ (structure by analogy)", "solid NiCO₃ from the Materials Project"]}, "unpaired_electrons": {"0": 0, "-1": 1}, "capture_of_a_carrier": {"charge_before": -1, "captures": "hole", "zero_phonon_line_eV": 1.8, "relaxation_energy_eV": 0.21, "mean_phonon_energy_meV": 62, "huang_rhys_factor": 3.3, "classical_barrier_to_nonradiative_capture_eV": 3.11, "emission_peak_if_radiative_eV": 1.6, "emission_width_at_300_K_eV": 0.29}}, "structure": {"cell": {"a": 2.772, "c": 4.335}, "sites": [["Ni", "1a", 0, 0, 0], ["O", "2d", "1/3", "2/3", 0.2168]], "relaxed_in": "r²SCAN+rVV10", "starting_structure": "a guess, made by putting other elements into another crystal's structure, and relaxing or resizing it with learned potentials"}, "ground_state": {"method": "r²SCAN+rVV10", "program": "our DFT code", "energy_above_hull_meV_per_atom": 19, "magnetic_order": "none"}, "notes_on_the_results": {"notes": ["Aligned by the mean electrostatic potential, HSE06's valence-band top lies 0.80 eV below r²SCAN+rVV10's, and its conduction-band bottom 0.49 eV above r²SCAN+rVV10's, whose gap is 1.19 eV with the supercell's settings. Unless it is said below, a deep level stays put while those edges move, so its depth changes by that edge's shift.", "At a charge of −1, with one unpaired electron and 60% of the atoms' spin on one C and three Ni, it has 3 Ni at 1.85 Å, where O had 3 Ni at 1.86 Å. At a charge of 0, it has 3 Ni at 1.79 Å, where O had 3 Ni at 1.86 Å.", "By these energies the crystal can't form from O₂ at 1000 K and 1 bar (−1.10 eV for O), so, of the growths that its competing phases allow, the one that needs the least of that gas is taken, whether or not it is the best. These energies put the crystal 8 meV per atom above its competing phases of other formulas, which is within the functional's error, so it is taken as level with them, which narrows the chemical potentials' range or fixes them.", "At a charge of −1 the defect can capture a hole from the valence-band top, which frees 1.80 eV. The atoms then move, by 0.7 amu^½ Å in mass-weighted distance, and give 0.21 eV to phonons, so the emission peaks at 1.60 eV. Of that relaxation, 0.04 eV is the correction for the cell's size, mostly for the ions' polarisation beyond it. The motion and its forces are only those within the cell. By the forces that set off that motion, the phonons' mean energy is 62 meV, and so the Huang–Rhys factor is 3.3. That makes the band 0.26 eV wide at half its height in the cold, and 0.29 eV at 300 K. The two states' parabolas cross 3.1 eV up, which is the classical barrier to capture without light. Any error in HSE06's gap passes into these energies. Stiff modes rule the phonons' mean energy, so the Huang–Rhys factor is a lower bound. In our tests in GaN, this method's emission peaks were 0.15 to 0.9 eV too low.", "No run was made at a positive charge, since the search stops where PBEsol shows no level of the defect's own for more holes, so such a state isn't ruled out.", "At a charge of −2, where it isn't stable, the last carriers may be the band's own, which only so small a cell holds near the defect. Only the nearest neighbours are listed, so longer bonds may be left out. The host's Ni may turn high-spin beside a defect, which wasn't sought, so lower states may have been missed. In such a compound of Ni, HSE06's gap may be too wide as well as too narrow, and the levels' depths err with it. The edges' error also passes into the formation energies of charged states, and of those with a shallow or localised carrier.", "The remaining notes are on the crystal's structure and ground state.", "The crystal's relaxation began in space group C2/m with 3 atoms in the primitive cell, and ended within 0.03 Å of the higher symmetry of space group P-3m1."]}, "run_times": {"this_property": ["Our DFT code, r²SCAN single point, 2 runs (3 atoms): 4 s (288 k-points) and 8 s (1,296 k-points) on 4 vCPUs (AMD EPYC).", "Our DFT code, r²SCAN single point with band energies, 4 runs (3 atoms): from 4 s (288 k-points, bands at 54 k-points) to 8 s (288 k-points, bands at 518 k-points) on 4 vCPUs (AMD EPYC), summing to 23 s.", "Our DFT code, HSE06 single point with band energies (3 atoms, 600 k-points, bands at 7 k-points): 34 s on 16 vCPUs (AMD EPYC).", "Our DFT code, r²SCAN DFPT Γ-point phonons, permittivity and Born charges with their ground state (3 atoms, 726 k-points, 864-point k-mesh for the field's response in a reduced basis, 2,048-point k-mesh for the sum of the electric susceptibility): 57 s on 16 vCPUs (AMD EPYC).", "pydefect, finite-size charge corrections, 8 runs: 2 to 3 s each on 4 vCPUs (AMD EPYC), summing to 18 s.", "Its runs, timed or not, include those on the perfect crystal, and any on an element, but not those behind its hull of competing phases."]}}